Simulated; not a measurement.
{"formula": "BaCa2PuCl8", "space_group": "P2/m", "property": "refractive index and optical absorption", "method": {"name": "r²SCAN+rVV10 by independent particles, moved to HSE06's gap, without excitons, local fields, phonons or spin–orbit coupling", "program": "dft", "known_error": "In our test on PbTe, whose gap spin–orbit coupling nearly closes, this method falsely made it a solar cell of 28% efficiency."}, "notes": ["Spin–orbit coupling, which is left out, splits a partly filled f shell, and may change the gap and this spectrum markedly.", "The onsets share the error of HSE06's gap. We have no test on such magnets, and in our tests on four magnetic dioxides of actinides HSE06 missed the measured gap by 0.3 eV on average.", "The remaining notes are on the crystal's structure and ground state.", "A partly filled 5f shell has several states in r²SCAN, and a calculation can end in one that is up to 0.1 eV per atom above the lowest, with another gap and another ranking of the magnetic orders. In our tests, r²SCAN put plutonium's dihalides, Pu₂Cl₅ and Pu₂Br₅ 50 to 150 meV per atom below mixtures of the metal and the trihalide. That is doubtful, since a study of the phase diagram of Pu and PuCl₃ found no lower chloride (Los Alamos report LADC-5728).", "r²SCAN puts the filled 5f levels of plutonium too high and the empty ones too low, so the real gap may be much wider than r²SCAN's, as it was by 1.5 to 2 eV in our tests of three dioxides.", "The ground state's two gaps alone don't show whether spin–orbit coupling has inverted the bands.", "With spin–orbit coupling a gap in r²SCAN+rVV10 is usually too narrow, unless the bands are inverted, so it needn't be nearer the real one than the gap without.", "r²SCAN+rVV10 can choose the wrong magnetic order, or give one to a crystal that really has none."], "caution": "Some of these results are doubtful; see the notes after them.", "structure": {"cell": {"a": 6.607, "b": 8.691, "c": 6.305, "beta": 91.27}, "sites": [["Ba", "1a", 0, 0, 0], ["Ca", "2l", 0.5, 0.2541, 0.5], ["Pu", "1b", 0, 0.5, 0], ["Cl", "2m", 0.2693, 0, 0.613], ["Cl", "2n", 0.2656, 0.5, 0.6391], ["Cl", "4o", 0.2668, 0.2648, 0.1424]], "relaxed_in": "r²SCAN+rVV10", "starting_structure": "a calculated one from the Alexandria database"}, "values": {"refractive_index_at_long_wavelengths": 1.79, "electronic_permittivity": 3.21, "refractive_index_at_589_nm": 1.81, "refractive_index_at_589_nm_by_polarisation": {"along b": 1.79, "at 35° from a": 1.79, "at 34° from c": 1.85}, "birefringence_at_long_wavelengths": 0.15, "birefringence_at_589_nm": 0.064, "abbe_number": null, "onset_of_direct_absorption_at_1_per_μm_eV": 1.7, "onset_above_band_gap_eV": 0.07, "onset_of_direct_absorption_at_10_per_μm_eV": 7.56, "direct_absorption_at_589_nm_per_μm": 4.0, "efficiency_of_an_ideal_solar_cell_0.5_μm_thick_by_direct_absorption_percent": 27.6}, "ground_state": {"method": "r²SCAN+rVV10", "program": "dft", "energy_above_hull_meV_per_atom": 95, "magnetic_order": "ferromagnetic", "kind_of_order_is_decided_in_this_method": false}, "notes_on_the_results": {"notes": ["Spin–orbit coupling takes much of r²SCAN+rVV10's gap, so this spectrum, which lacks it, may be far from the real one.", "Every transition is moved up by 1.20 eV, which makes the least direct gap 1.63 eV, as in HSE06. That is also its band gap.", "The transition across r²SCAN+rVV10's least direct gap, at Γ, is weak: its Kane energy 2|p|²/m is 0.05 eV, as a mean over polarisations. That is summed over the 2 transitions within about 0.03 eV of the lowest. No transition at that point up to 3.0 eV higher has a mean Kane energy of 1 eV.", "Some polarisation reaches 1 per μm at 1.65 eV, and at 1.98 eV all of them do, a spread of 0.33 eV. The first polarisation lies along b and the last at 35° from c, 90° apart.", "Up to 9 eV, the mean ε₂, smoothed by 0.1 eV, has peaks of 1.2 at 2.4 eV, 0.74 at 3.1 eV and 4.2 at 8.6 eV.", "Light of 589 nm lies above the direct gap, so the index there is the real part of a complex one, which we haven't tested and which can change fast with the wavelength. The mean index doesn't rise from 656 nm to 486, where it is 2.02 and 1.63, so it has no Abbe number.", "The mean indices, the absorption, its onsets and the efficiency are from n and k averaged over the three principal polarisations, whose permittivities are the eigenvalues of the complex tensor. The electronic permittivity is the mean of those eigenvalues in the static limit, and so needn't be the mean index squared. At 589 nm the three polarisations have indices of 1.79, 1.79 and 1.85, and coefficients 4πk/λ of 2.4, 7.6 and 2.0 per μm. The onsets that are given for single polarisations are for linear ones, which needn't be these. Where the polarisations differ much, a real film or powder can be far from their mean, depending on its grains' size and orientation.", "Sunlight (AM1.5G) offers 24.6 mA/cm² above the band gap of 1.63 eV, of which a film 500 nm thick on a mirror, with no reflection at its front, absorbs 22.6. With only the radiative loss of a perfect absorber with that gap, a film's efficiency would be 27.6%. That is as uncertain as the absorption near the edge.", "The shift exceeds the gap that it corrects, so the strength of the absorption near the edge is uncertain. Where that absorption is strong, the index is uncertain too, even at long wavelengths. In a magnet one shift for all transitions is crude, and those within an ion's own shell, which colour many such crystals, are missing. With Pu, spin–orbit coupling could lower the edge by anything from almost nothing to about 1.2 eV, and no value from this spectrum is corrected for that. If p, d or f levels of Pu form a band edge, spin–orbit coupling mixes them, which can brighten a weak or forbidden transition, though not one that parity forbids, and can shrink the spread between polarisations. r²SCAN+rVV10 misplaces the f levels of Pu, so the transitions from or to them are unreliable.", "The remaining notes are on the crystal's structure and ground state.", "The ground state's moments on plutonium are the spins alone, without the orbital moments that spin–orbit coupling brings. The real moments on plutonium, and their order, may be quite different, or they may vanish.", "The magnetic order is undecided, since the lowest states are too close to rank with confidence.", "The gap depends on the order: in r²SCAN+rVV10 and on the same k-points, another state, with opposed spins and no net moment, has a gap that is 0.12 eV wider."]}, "run_times": {"this_property": ["HSE06 single point with band energies, 2 runs (12 atoms, 24 k-points, bands at 6 k-points, spin-polarised): 3.9 to 7.7 min each on 16 vCPUs (Intel Xeon).", "PBEsol+U single point, 2 runs (12 atoms, 8 k-points, spin-polarised): 18 to 42 s each on 4 vCPUs (Intel Xeon).", "PBEsol+U search for the lowest filling of the orbitals (12 atoms, 8 k-points, spin-polarised, light settings): 33 s on 4 vCPUs (Intel Xeon).", "r²SCAN+rVV10 single point with independent-particle optics, 2 runs (12 atoms, 120 k-points, spin-polarised): 94 s (1 k-point for the optics, 43 empty bands) and 14 min (91 empty bands, k·p interpolation between the k-points) on 16 vCPUs (Intel Xeon).", "Together these used 7.2 vCPU-hours."]}}